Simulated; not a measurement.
{"formula": "Sr2Ag3InAl4", "space_group": "P-4m2", "property": "orbital make-up of the electronic states", "method": {"name": "r²SCAN, with Löwdin's projections of the states", "program": "our DFT code", "known_error": "In our tests on 61 crystals, our DFT code and VASP agreed within 0.05 eV on a centre and 1 point on a share nine times in ten, but another choice of orbitals often changes a share by 10 to 60% of itself, and typically moves a centre by 0.1 eV, or by 0.3 for an early metal's d and 0.7 for a metal's p."}, "notes": ["Our DFT code projects the states on free atoms' orbitals, made orthogonal by Löwdin's method, and our own script averages over energy, so counts and shares are approximate.", "A shell's centre is the mean energy of the middle 80% of its filled states, over all its element's atoms, and its marks are the means around their 10% and 90% points. Its count includes its share of the bonds, so a formally empty shell has one too.", "Energies are from the Fermi level, and states are counted down to −12 eV, or −17 for In 5s, In 5p and Al 3p. A shell may have gaps between its marks, so its centre is a mean and needn't be a level. Weight in a distant band can pull a mark far out, and the centre too.", "Densities of states are of both spins, and are converged to about 5%, except beside narrow peaks and in dips. Those at the Fermi level are averaged over about 0.1 eV, so beside a steep edge they take in its tail.", "The rest of the states lies in shells that aren't named, such as most elements' outer s, or in no orbital, as between the atoms. Most metals' empty p shells aren't projected on, so their neighbours' counts and shares take in part of that weight.", "The empty d shell of Sr is projected on for the shares, and not for the counts.", "The d shell of Sr is wide enough to take in part of the neighbours' states, so its weight at the Fermi level can be too high.", "These states are calculated without spin–orbit coupling, which would split In 5p."], "structure": {"cell": {"a": 4.479, "c": 11.254}, "sites": [["Sr", "2g", 0, 0.5, 0.255], ["Ag", "1a", 0, 0, 0], ["Ag", "2g", 0, 0.5, 0.6264], ["In", "1b", 0.5, 0.5, 0], ["Al", "1c", 0.5, 0.5, 0.5], ["Al", "1d", 0, 0, 0.5], ["Al", "2g", 0, 0.5, 0.8573]], "relaxed_in": "r²SCAN", "starting_structure": "a calculated one from the Alexandria database"}, "values": {"filled_shells": {"Ag 4d": {"electrons_per_atom": 9.8, "centre_eV": -5.43, "lower_mark_eV": -6.1, "upper_mark_eV": -4.5}, "In 5s": {"electrons_per_atom": 1.1, "centre_eV": -6.16, "lower_mark_eV": -8.4, "upper_mark_eV": -2.3}, "In 5p": {"electrons_per_atom": 2.5, "centre_eV": -3.01, "lower_mark_eV": -6.5, "upper_mark_eV": -0.6}, "Al 3p": {"electrons_per_atom": 2.5, "centre_eV": -2.4, "lower_mark_eV": -6.2, "upper_mark_eV": -0.3}}, "states_at_the_fermi_level_per_eV_per_atom": 0.43, "mean_states_per_eV_per_atom_in_ranges_from_the_fermi_level": {"−1.5 to 0 eV": 0.46, "−0.3 to 0 eV": 0.45, "0 to 0.3 eV": 0.39, "0 to 1.5 eV": 0.32}, "shares_at_the_fermi_level_percent": {"Al 3p": 50, "Sr 4d": 25, "In 5p": 6, "Ag 4d": 5, "In 5s": 1, "the rest": 13}, "states_at_the_fermi_level_per_eV_per_atom_of_its_element": {"Sr 4d": 0.53, "Ag 4d": 0.067, "In 5s": 0.023, "In 5p": 0.28, "Al 3p": 0.54}}, "ground_state": {"method": "r²SCAN", "program": "our DFT code", "energy_above_hull_meV_per_atom": 64, "magnetic_order": "none"}, "notes_on_the_results": {"notes": ["Within 1.5 eV of the Fermi level the density of states, per eV and atom and averaged over about 0.1 eV, is highest (0.57) at −0.65 eV. It stays above half of that from −2.23 to +1.23 eV, which reaches beyond those 1.5 eV. Within 1.5 eV of the Fermi level it is lowest (0.23) at +1.35 eV."]}, "run_times": {"this_property": ["Our DFT code, r²SCAN single point with density of states, 2 runs (10 atoms, 256 k-points, 1,350-point k-mesh for the density of states): 30 to 32 s each on 16 vCPUs (AMD EPYC).", "Of these, the runs added for the analysis of the shells (methods run: r²SCAN) used 8.0 vCPU-minutes.", "Of these, the runs added for the analysis of the Fermi level (methods run: r²SCAN) used 8.5 vCPU-minutes.", "A calculation may also rest on runs that weren't added for it."]}}